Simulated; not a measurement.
{"formula": "ZnRhF6", "space_group": "R-3", "property": "band gap", "method": {"name": "HSE06, without phonons or spin–orbit coupling", "program": "dft", "known_error": "In our one test on a magnet of a 4d or 5d metal HSE06's gap was about 2 eV wider than the measured one, and in 44 magnetic insulators of 3d metals it missed by 0.7 eV on average."}, "notes": ["The least direct gap is taken within one spin.", "An atomic sphere holds only a third to three quarters of a 4d or 5d ion's spin.", "Coordinates of k are in the reciprocal axes of the conventional cell.", "The remaining notes are on the crystal's structure and ground state.", "r²SCAN can choose the wrong magnetic order, or give one to a crystal that really has none."], "caution": "The crystal's structure or ground state is in some doubt; see the notes after the results.", "structure": {"cell": {"a": 4.979, "c": 13.662}, "sites": [["Zn", "3a", 0, 0, 0], ["Rh", "3b", 0, 0, 0.5], ["F", "18f", 0.0118, 0.3628, 0.2486]], "relaxed_in": "r²SCAN", "starting_structure": "a calculated one from the Open Quantum Materials Database"}, "values": {"band_gap_eV": 2.19, "gap_type": "indirect", "valence_top_at": "zone-boundary point k = (0, 0.5, 1)", "conduction_bottom_at": "Γ", "least_direct_gap_eV": 2.24, "least_direct_gap_at": "Γ", "sizes_of_the_largest_moments_within_atomic_spheres_μB": {"Rh": 0.63}}, "ground_state": {"method": "r²SCAN", "program": "dft", "energy_above_hull_meV_per_atom": 0, "band_gap_eV": 0.35, "magnetic_order": "ferromagnetic", "kind_of_order_is_decided_in_this_method": false}, "notes_on_the_results": {"notes": ["Both edges belong to the minority spin.", "The remaining notes are on the crystal's structure and ground state.", "The crystal's relaxation began in space group P-1 with 8 atoms in the primitive cell, and ended within 0.03 Å of the higher symmetry of space group R-3.", "The magnetic order is undecided, since the lowest states are too close to rank with confidence.", "The gap depends on the order: in r²SCAN and on the same k-points, another state, with opposed spins and no net moment, has a gap that is 0.06 eV wider.", "The ground state leaves out spin–orbit coupling, which is strong on Rh, and can change or remove the moments, and with them the order and any gap."]}, "run_times": {"this_property": ["HSE06 single point with band energies (8 atoms, 100 k-points, bands at 9 k-points, spin-polarised): 21 s on 16 vCPUs (AMD EPYC)."]}}